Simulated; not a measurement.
{"formula": "MgZr4O9", "space_group": "C2/m", "property": "band gap", "method": {"name": "HSE06, without phonons or spin–orbit coupling, but for the values that name the coupling", "program": "dft"}, "notes": ["Coordinates of k are in the reciprocal axes of the conventional cell."], "values": {"band_gap_eV": 5.31, "gap_type": "indirect", "valence_top_at": "zone-boundary point k = (1, 0, 0)", "conduction_bottom_at": "zone-boundary point k = (1, 0, −0.5)", "least_direct_gap_eV": 5.37, "least_direct_gap_at": "Γ", "band_gap_with_spin_orbit_eV": 5.31}, "structure": {"cell": {"a": 32.286, "b": 3.423, "c": 5.978, "beta": 91.38}, "sites": [["Mg", "2a", 0, 0, 0], ["Mg", "2d", 0, 0.5, 0.5], ["Zr", "4i", 0.0793, 0, 0.679], ["Zr", "4i", 0.1874, 0, 0.3978], ["Zr", "4i", 0.2937, 0, 0.1156], ["Zr", "4i", 0.4003, 0, 0.8212], ["O", "4i", 0.0169, 0, 0.7016], ["O", "4i", 0.0653, 0, 0.0602], ["O", "4i", 0.1226, 0, 0.3966], ["O", "4i", 0.179, 0, 0.7609], ["O", "4i", 0.2289, 0, 0.1201], ["O", "4i", 0.2857, 0, 0.4776], ["O", "4i", 0.3349, 0, 0.8364], ["O", "4i", 0.3946, 0, 0.1773], ["O", "4i", 0.4391, 0, 0.5491]], "relaxed_in": "r²SCAN", "starting_structure": "a calculated one from the Alexandria database"}, "ground_state": {"method": "r²SCAN", "program": "dft", "energy_above_hull_meV_per_atom": 64, "band_gap_eV": 4.28, "magnetic_order": "none"}, "notes_on_the_results": {"notes": ["Spin–orbit coupling doesn't change the gap in r²SCAN on this structure, and so is taken not to change HSE06's."], "on_the_method": {"known_error": "In our tests on crystals other than halides to which it gave 4 to 6 eV, HSE06 missed 14 measured band gaps by 0.4 eV on average, nearly always too narrow, and 28 edges of absorption by as much, either way."}}, "run_times": {"this_property": ["HSE06 single point with band energies (28 atoms, 36 k-points, bands at 4 k-points): 49 s on 16 vCPUs (AMD EPYC).", "r²SCAN+SOC single point with band energies (28 atoms, 49 k-points, with a search for the band edges over many further k-points): 39 s on 16 vCPUs (AMD EPYC).", "Together these used 23 vCPU-minutes.", "Of these, the runs added for a study of the band edges with spin–orbit coupling (methods run: r²SCAN+SOC) used 10 vCPU-minutes.", "A calculation may also rest on runs that weren't added for it."]}}